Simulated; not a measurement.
{"formula": "YbBrCl2", "space_group": "C2/m", "property": "band gap", "method": {"name": "HSE06, without phonons or spin–orbit coupling", "program": "dft", "known_error": "We have no test on such magnets, and in our tests on 44 magnetic insulators of 3d metals HSE06 missed the measured gap by 0.7 eV on average."}, "notes": ["HSE06 with spin–orbit coupling isn't set up here for magnets.", "Spin–orbit coupling, which is left out, splits a partly filled f shell, and may change this gap markedly.", "Coordinates of k are in the reciprocal axes of the conventional cell.", "The remaining notes are on the crystal's structure and ground state.", "r²SCAN binds trivalent Yb too weakly, by about 0.6 eV for each Yb atom beyond its usual error, and divalent YbCl₂ by 0.4, in our tests against measurement. It also puts Yb's filled 4f levels too high, which narrows the gap of a compound of divalent Yb or closes it.", "r²SCAN+rVV10 can choose the wrong magnetic order, or give one to a crystal that really has none."], "caution": "The crystal's structure or ground state is in some doubt; see the notes after the results.", "structure": {"cell": {"a": 6.732, "b": 12.005, "c": 6.282, "beta": 109.72}, "sites": [["Yb", "4g", 0, 0.1692, 0], ["Br", "4i", 0.2383, 0, 0.2605], ["Cl", "8j", 0.2481, 0.1787, 0.76]], "relaxed_in": "r²SCAN+rVV10", "starting_structure": "a guess, made by putting other elements into another crystal's structure, and relaxing or resizing it with learned potentials"}, "values": {"band_gap_eV": 2.94, "gap_type": "indirect", "valence_top_at": "Γ", "conduction_bottom_at": "zone-boundary point k = (0, 0, 0.5)", "least_direct_gap_eV": 2.97, "least_direct_gap_at": "Γ", "band_gap_with_spin_orbit_eV": null, "sizes_of_the_largest_moments_within_atomic_spheres_μB": {"Yb": 0.98}}, "ground_state": {"method": "r²SCAN+rVV10", "program": "dft", "energy_above_hull_meV_per_atom": 0, "band_gap_eV": 0.42, "band_gap_with_spin_orbit_eV": 0.36, "magnetic_order": "antiferromagnetic"}, "notes_on_the_results": {"notes": ["The remaining notes are on the crystal's structure and ground state.", "Learned potentials relaxed some other structures of this formula and put them higher, and DFT didn't calculate them, so one may still be lower."]}, "run_times": {"this_property": ["HSE06 single point with band energies (8 atoms, 36 k-points, bands at 10 k-points, spin-polarised): 6.3 min on 16 vCPUs (AMD EPYC)."]}}